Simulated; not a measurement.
{"formula": "AgI", "space_group": "F-43m", "property": "the electronic and static permittivities, Born charges and optical vibrations at Γ", "method": {"name": "the dielectric response, starting from the crystal as relaxed in PBE0", "program": "our DFT code", "run_in": "PBE0", "as_run": ["Our DFT code calculated the response to a field and the vibrations at Γ by perturbation theory in PBE0, for the relaxed crystal."], "by_quantity": ["birefringence: PBE0, of the electrons alone, at long wavelengths; in size", "refractive index: PBE0, of the electrons alone, at long wavelengths"], "in_general": "Perturbation theory gives the electronic permittivity and, except in most magnets, the Born charges. Where it can't take the ground state's functional, another stands in. Harmonic vibrations give the ions' part. Against measurements, r²SCAN's electronic permittivity was typically 5% off (HSE06's 2%), at worst 31% high or 66% low, and the top frequency 3%. Across 120 crystals, r²SCAN's static permittivity was typically 4% off below 20, and 21% above. Our DFT code gives the electrons' response and force constants. A repeat uses VASP. Our own scripts take slopes where runs give only forces or Berry phases, impose symmetry and sum rules, find the modes, and apply Gonze and Lee's formulas."}, "notes": ["Our DFT code calculated the response to a field and the vibrations at Γ by perturbation theory in PBE0, for the relaxed crystal."], "structure": {"cell": {"a": 6.62}, "sites": [["Ag", "4a", 0, 0, 0], ["I", "4c", 0.25, 0.25, 0.25]], "relaxed_in": "PBE0", "starting_structure": "a measured one from the Crystallography Open Database"}, "values": {"electronic_permittivity": 4.22, "static_permittivity": 6.4, "refractive_index": 2.054, "birefringence": 0, "lowest_optical_vibration_at_Γ_in_cm⁻¹": 92, "highest_vibration_at_Γ_without_the_longitudinal_shift_in_cm⁻¹": 92, "highest_vibration_at_Γ_with_the_longitudinal_shift_in_cm⁻¹": 113}, "notes_on_the_results": {"notes": ["Electronic permittivity ε∞, with the ions held: 4.22. Well below the gap and above the vibrations, the mean gives a refractive index of 2.054.", "Born charges in e, as means over directions: Ag +1.25, I −1.25.", "Static permittivity, with the ions free and the cell held: 6.37. The ions' part comes from the vibration at 92 cm⁻¹, whose kinetic energy is 54% Ag and 46% I.", "Optical vibrations at Γ, without the longitudinal shift, in cm⁻¹: 92* (×3). Those marked * are infrared-active. With the field that a long polar wave brings, the highest frequency in any direction is 113 cm⁻¹."]}, "run_times": {"this_calculation": ["Our DFT code, PBE0 DFPT Γ-point phonons with their ground state (2 atoms, 6×6×6 k-mesh): 2.2 min on 16 vCPUs (Intel Xeon).", "Our DFT code, PBE0 single point (2 atoms, 4×4×4 k-mesh): 4 s on 16 vCPUs (AMD EPYC).", "Our DFT code, PBE0 DFPT permittivity and Born charges with their ground state, 2 runs (2 atoms): 17 s (4×4×4 k-mesh) and 31 s (6×6×6 k-mesh) on 16 vCPUs (AMD EPYC).", "Together these used 49 vCPU-minutes."]}}